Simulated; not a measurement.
{"material": "amorphous SiO₂/largely crystalline HfO₂ with an oxide layer of 50% W and 50% Zr, at 10.9×10¹⁴ cations/cm²", "family": "thinner and thicker dipole layers between amorphous silica and largely crystalline hafnia", "design": {"dopant": "Zr", "codopant": "W", "share": 50, "cations": 12}, "added_cations_1e14_per_cm2": {"W": 5.44, "Zr": 5.44}, "method": "Learned potentials made this structure. NEP89 quenched the two films, and PET-MAD relaxed them, and then, with every mass set to 25 u, melted the middle of the stack at 5000 K, held it at 3200 K for 4.5 ps, cooled it to 1400 K in 9 ps and then to 100 K, and relaxed it. r²SCAN in our DFT code at 500 eV (PAW, Γ point, dipole correction) then relaxed it for up to 12 steps, towards 0.12 eV/Å. Atoms tagged 0 stayed where the potentials put them, and those tagged 2 moved as one body. The undoped stacks' and crystalline oxides' values were calculated beforehand in our DFT code, with the same PAW files. A threshold shift is the vacuum step of a blank, which is the same stack with a layer of HfO₂, less this stack's. The blank's layer has as many cations as this one. What HSE06 adds to the blank is taken from a blank with eight. No cell was tested for whether bonds still join the silica to the hafnia.", "check_against_measurements": {"summary": "At these doses this method failed its check, on La, Al and Y. With 4 cations their shifts from the blank were 0.165 V off (root mean square), where predicting no shift gives 0.166, and with 12 they were 0.37 V off, against 0.29. From the stack with no layer, which wasn't the check's zero, they were 0.05 and 0.20 V off. At both doses the three came out in the measured order, and differences between them were 0.04 and 0.31 V off, against 0.26 and 0.47 for predicting none. The measured values were interpolated or scaled from other doses. The other elements, and the gap, thickness and energy, are unchecked.", "properties": {}}, "limits": "There is no silicon channel, gate metal or fixed charge, and the layer was put at the interface by hand. The potentials have no explicit long-range electrostatics. PET-MAD's energies favour large dipoles more than r²SCAN's do, so it probably exaggerates differences between layers. The slab's free faces can set its gap. The melt's height is fixed by an assumed volume for each oxide, which the added thickness mostly repeats.", "zero_of_the_shifts": "The blank only adds HfO₂ to HfO₂, which should shift nothing, yet its vacuum step lies 0.41 ± 0.05 V from that of the stack with no layer, for an unknown cause. So the zero of these shifts is unsure by about that much, and those from the blank were mostly more negative than the measured ones. This layer's mean shift is negative from the blank and positive from the stack with no layer, so the calculation doesn't show which way it moves a threshold.", "cells": 128, "threshold_shift_V": {"mean": -0.16, "standard_error": 0.068}, "added_thickness_angstrom": {"mean": 5.216, "standard_error": 0.024}, "slab_gap_r2SCAN_plus_HSE06_opening_eV": {"mean": 3.839, "standard_error": 0.056}, "energy_per_cation_from_crystalline_oxide_eV": {"mean": 0.309, "standard_error": 0.023}, "single_cells_shifts_V": [0.66, -0.12, -1.58, 1.14, -0.15, 0.25, -0.79, -1.09, -0.44, -0.31, 0.14, -1.69, 0.83, 0.48, -0.71, -0.26, -0.11, -0.46, 0.41, -0.83, 0.98, 0.64, 0.57, -1.09, -0.46, -0.48, 0.11, -1.04, -1.2, 0.17, -0.25, 0.68, -0.08, -0.3, -0.55, -1.24, -1.06, 0.05, -0.04, 0.2, -0.36, 0.5, 0.35, -0.06, -0.64, -1.07, 0.51, -1.85, 0.32, -0.18, -0.18, -0.61, 0.17, 0.5, -0.71, -0.79, 0.94, -0.44, -0.49, 0.53, -0.31, 0.31, -0.14, -0.68, -1.94, -0.56, -0.08, -0.86, 1.54, -0.04, 0.87, 1.5, 1.59, -0.6, -0.14, 0.86, -0.31, 0.09, 0.65, 0.57, 0.82, 1.01, 0.37, -1.63, -0.43, 0.71, 0.08, -1.42, 0.5, 0.84, 0.28, -0.12, 0.18, -0.65, -0.11, -0.09, -0.78, -0.67, -1.48, 0.04, 0.19, 2.12, 0.29, -0.41, -1.01, -0.95, -0.63, -0.9, -1.07, 0.89, -0.35, -0.43, 0.25, -1.04, 0.16, -1.57, 0.21, -0.05, -1.67, -0.5, -0.64, 0.6, -0.61, -0.54, 0.81, -0.63, 0.32, -0.52], "report": "Means over 128 cells, each ± its standard error. Learned potentials melted, quenched and relaxed them, and r²SCAN relaxed their middles further.\nThreshold shift from the blank: −0.16 ± 0.07 V. Single cells scatter by 0.77 V, with quartiles of −0.64, −0.14 and +0.33 V.\nThat is a dipole of −0.04 ± 0.02 D for each added cation, counted positive where the hafnia's side is positive.\nFrom the stack with no layer, the shift would be +0.25 ± 0.07 V. At this dose that zero came nearer the measurements, on the three elements that were compared. The two zeros give opposite signs here.\nFormal ionic charges on the same atoms, with no electronic screening, would give −0.00 ± 0.39 V from the blank.\nIn 4 of the cells, HSE06 at fixed atoms moves the shift by −0.04 ± 0.02 V. That isn't included.\nNo measured shift was compared for W.\nNo measured shift was compared for Zr.\nW: effective coordination number 4.5, with W–O bonds of 1.83 Å. Of its oxygens, 12% also bind Si and 36% Hf. Its depths have a standard deviation of 2.0 Å.\nZr: effective coordination number 5.2, with Zr–O bonds of 2.07 Å. Of its oxygens, 22% also bind Si and 39% Hf. Its depths have a standard deviation of 2.5 Å.\nAgainst the stack with no layer, Si–O–Si bridges change by −0.6 ± 0.2 a cell, and oxygens on just one Si by +1.4 ± 0.4. Against the blank, whose HfO₂ itself opens about two bridges, they change by +1.7 ± 0.2 and −3.4 ± 0.4.\nThickness added to the stack with no layer: +5.22 ± 0.02 Å. The melt was held 5.10 Å taller, by an assumed 46.9 Å³ for each added cation with its oxygen, so this thickness mostly repeats an input.\nGap of the whole slab: 3.84 ± 0.06 eV, against 5.10 in the blank. It is r²SCAN's mean of 2.79 eV, plus the 1.05 eV that HSE06 adds in 4 of the cells.\nIn r²SCAN the highest filled state lies 95% on O, with 34% in the two unmelted outer layers. In r²SCAN the lowest empty state lies 55% on W, 38% on O, with 0% in the two unmelted outer layers. A state's shares are as our DFT code divides it among the atoms, and another division would give other shares.\nEnergy to take in a cation from WO₃ (space group 14, relaxed in r²SCAN in VASP) and ZrO₂ (space group 14, relaxed in r²SCAN in VASP): +0.31 ± 0.02 eV. It includes what the fast quench leaves in the glass.\nThe blank's layer has as many cations as this one. What HSE06 adds to the blank is taken from a blank with eight. No cell was tested for whether bonds still join the silica to the hafnia.\nr²SCAN's root mean square force on the melted atoms was 0.20 eV/Å before it relaxed them. The largest force left in a cell has a median of 0.10 eV/Å, and is at most 1.67.", "run_times": ["melt and quench of 2 cells with the learned potential PET-MAD, 64 runs (186 atoms): 4,592 to 6,851 s each on 4 vCPUs (AMD EPYC).", "r²SCAN relaxation in our DFT code, 128 runs (186 atoms): 148 to 1,033 s each on 16 vCPUs (AMD EPYC, Intel Xeon).", "HSE06 single point in our DFT code, 4 runs (186 atoms): 611 to 1,264 s each on 16 vCPUs (AMD EPYC, Intel Xeon)."]}